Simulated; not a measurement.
{"material": "amorphous Si₂₆As₂₂Ge₈Se₄₄", "family": "infrared chalcogenide glasses", "design": {"base": "Se", "second": "Si", "second_percent": 26, "third": "Ge", "third_percent": 8, "fourth": "As", "fourth_percent": 22}, "nominal_atomic_percent": {"As": 22.0, "Ge": 8.0, "Se": 44.0, "Si": 26.0}, "method": "One cell of this glass, which learned potentials quenched from the melt and DFT then relaxed. One cell's values scatter about the glass's. The melts were cooled under a load, which was chosen to bring six trial glasses near their measured densities. So fast a quench leaves more disorder than a real glass has, and the composition may really crystallise or unmix. VASP then calculated the cells in r²SCAN+rVV10 at one k-point, without spin. A cell counts as relaxed if no force is over 0.15 eV/Å. A learned potential proposes how the ions follow a strain or a field, and directions in which it slides are pinned. That can leave one cell's modulus a fifth too high. The moduli are Voigt's averages, an upper bound. Neighbours are counted within 0.4 Å of the sum of their covalent radii but not across four-membered rings, and their means are over the atoms. The mean bond length averages each kind of bond's median. The formation energy is from the elements' crystals and molecules, whose runs had their own cutoff and k-meshes, with no correction. The electrons' responses are plain r²SCAN's. The spectrum is of independent electrons on a finer mesh, with the empty bands raised by HSE06's shift. Tauc's line is fitted where α is 100,000 to 400,000 per cm. The index is at 1550 nm, from that spectrum alone. The index leaves out the defects' absorption, below the Tauc gap or under 0.25 eV in r²SCAN. A nearly gapless cell's index can be a fifth from the others'.", "check_against_measurements": {"summary": "Against measurements on chalcogenide films and glasses, this method's mean error, and its root-mean-square error in a change, were: density 3% low and 4% (32 cases, and 1 with no value); Young's modulus 14% low and 20% (32 cases); index 7% high and 11% (18 cases); dielectric constant κ 4% high and 24% (8 cases, and 2 with no value); Tauc gap 22% low and 29% (27 cases). Over amorphous materials of all sorts, they were 1% high and 2% for 50 bond lengths, and 1% high and 13% for 53 coordination numbers. Between like materials the Tauc gap did no better than predicting no change. There were too few cases to judge dielectric constant κ. No formation energy or thermal conductivity was compared.", "properties": {"density": {"bar": "met", "least_change_taken_as_resolved": "10%"}, "Young's modulus": {"bar": "missed, with an error in a change of 20%, against a bar of 13% and 44% for predicting no change", "least_change_taken_as_resolved": "22%"}, "refractive index": {"bar": "missed, with an error in a change of 11%, against a bar of 3.5% and 22% for predicting no change", "least_change_taken_as_resolved": "13%"}, "mean bond length": {"bar": "missed, with an error in a change of 2.7% among films, against a bar of 2% and 22% for predicting no change", "least_change_taken_as_resolved": "4%"}, "mean coordination number": {"bar": "missed, with an error in a change of 13% (15% among films), against a bar of 10% and 69% for predicting no change", "least_change_taken_as_resolved": "17%"}}, "failed": {"Tauc gap, between like materials": "an error in a change of 29%, against a bar of 9% and 24% for predicting no change"}}, "atoms_in_the_cell": {"As": 22, "Ge": 8, "Se": 44, "Si": 26}, "density_g_per_cm3": 3.701, "youngs_modulus_gpa": 17.811, "mean_coordination": 2.9, "mean_bond_length_angstrom": 2.368, "formation_energy_ev_per_atom": -0.194, "static_dielectric_constant": 8.004, "refractive_index": 2.568, "tauc_gap_ev": 1.807, "bulk_modulus_gpa": 14.55, "shear_modulus_gpa": 6.872, "electronic_dielectric_constant": 6.273, "hse06_gap_between_levels_at_gamma_ev": 1.619, "failures": [], "structure_from_the_learned_potential": {"cubic_cell_side_angstrom": 14.222, "positions_angstrom": {"As": [[9.576, 8.309, 9.602], [14.001, 10.949, 0.541], [8.656, 10.358, 10.695], [9.478, 7.219, 11.812], [7.639, 7.534, 8.232], [0.222, 13.157, 7.23], [6.869, 4.878, 13.722], [3.56, 10.29, 12.702], [3.808, 3.378, 0.468], [1.327, 11.056, 11.794], [1.005, 3.682, 12.253], [12.856, 7.827, 10.474], [6.119, 9.498, 8.332], [8.3, 9.202, 12.826], [3.392, 2.706, 2.856], [2.574, 1.942, 5.827], [14.216, 9.284, 12.996], [3.299, 11.384, 0.662], [13.46, 7.379, 2.355], [10.837, 7.744, 5.368], [1.376, 14.206, 9.113], [6.086, 8.13, 12.482]], "Ge": [[11.34, 6.507, 3.301], [2.238, 8.351, 13.304], [2.992, 1.76, 8.217], [5.526, 2.454, 8.765], [0.685, 3.602, 5.308], [10.567, 11.442, 11.837], [7.987, 13.992, 13.925], [1.652, 0.93, 2.559]], "Se": [[8.305, 5.47, 5.014], [7.217, 12.615, 5.747], [10.69, 1.034, 10.987], [12.847, 10.864, 4.08], [11.671, 13.692, 14.212], [11.587, 7.158, 14.135], [13.92, 1.515, 3.995], [1.84, 4.433, 3.253], [12.178, 11.813, 10.13], [1.916, 13.094, 3.72], [5.176, 0.178, 1.445], [3.611, 0.872, 12.16], [5.693, 3.169, 6.363], [4.83, 4.735, 9.609], [13.111, 9.679, 7.373], [4.736, 6.596, 3.817], [1.661, 10.014, 9.66], [6.653, 11.087, 1.969], [6.456, 12.396, 12.677], [10.483, 3.607, 13.224], [11.682, 4.182, 3.659], [14.037, 4.497, 14.214], [0.842, 0.559, 0.391], [2.552, 7.091, 1.057], [7.241, 8.955, 4.748], [13.554, 2.08, 11.57], [1.081, 6.789, 8.026], [1.677, 3.574, 9.169], [11.112, 13.539, 5.713], [12.66, 2.331, 7.792], [11.708, 6.153, 6.949], [10.589, 10.202, 1.349], [8.537, 4.197, 8.724], [12.538, 5.452, 10.828], [8.437, 2.92, 2.165], [9.613, 10.397, 7.01], [4.408, 8.262, 7.167], [3.719, 10.218, 4.217], [8.161, 7.868, 1.679], [2.416, 6.772, 11.512], [0.404, 7.652, 4.475], [9.253, 2.199, 5.73], [7.085, 1.786, 12.822], [8.886, 13.621, 8.753]], "Si": [[0.103, 1.982, 9.389], [9.9, 6.457, 1.377], [12.174, 5.178, 13.107], [7.364, 6.218, 11.794], [12.923, 8.931, 5.252], [12.712, 9.71, 2.12], [12.344, 0.07, 7.519], [7.397, 10.42, 6.454], [5.46, 12.33, 0.465], [13.124, 7.52, 8.111], [1.084, 0.235, 5.4], [4.649, 7.656, 1.775], [9.26, 12.637, 6.775], [4.629, 10.019, 2.12], [5.021, 8.522, 4.991], [5.062, 1.54, 13.823], [11.763, 11.425, 14.011], [10.044, 13.71, 12.565], [9.472, 3.737, 4.069], [1.044, 7.844, 10.054], [2.202, 2.058, 13.533], [8.998, 4.453, 0.537], [7.825, 3.811, 6.546], [6.901, 5.617, 9.566], [6.437, 7.041, 0.37], [11.08, 13.665, 9.403]]}}, "structure_relaxed_by_dft": {"cubic_cell_side_angstrom": 14.239, "positions_angstrom": {"As": [[9.547, 8.187, 9.647], [13.941, 11.071, 0.546], [8.647, 10.236, 10.761], [9.525, 7.1, 11.886], [7.521, 7.486, 8.327], [0.163, 13.157, 7.256], [6.942, 4.829, 13.852], [3.487, 10.386, 12.699], [3.805, 3.201, 0.437], [1.239, 11.138, 11.827], [1.058, 3.692, 12.181], [12.87, 7.868, 10.508], [6.074, 9.53, 8.442], [8.404, 9.101, 12.931], [3.497, 2.372, 2.825], [2.75, 1.656, 5.753], [14.164, 9.357, 13.022], [3.374, 11.563, 0.647], [13.588, 7.397, 2.415], [10.854, 7.862, 5.365], [1.357, 0.019, 9.097], [6.125, 8.133, 12.62]], "Ge": [[11.439, 6.579, 3.347], [2.187, 8.417, 13.336], [3.007, 1.755, 8.182], [5.53, 2.36, 8.695], [1.003, 3.506, 5.347], [10.535, 11.361, 11.924], [7.623, 14.12, 12.918], [1.489, 0.886, 2.534]], "Se": [[8.335, 5.54, 5.054], [7.184, 12.597, 5.885], [10.635, 1.023, 11.175], [13.069, 10.881, 4.13], [11.08, 13.615, 0.39], [11.697, 7.204, 14.179], [13.892, 1.583, 4.047], [2.137, 4.268, 3.244], [12.18, 11.883, 10.267], [1.648, 13.006, 3.64], [6.296, 0.164, 0.819], [3.425, 0.577, 12.234], [5.653, 3.455, 6.416], [4.818, 4.527, 9.824], [13.147, 9.763, 7.422], [4.621, 6.733, 3.889], [1.637, 10.106, 9.686], [6.787, 10.939, 1.652], [6.269, 12.222, 12.259], [10.592, 3.631, 13.313], [11.771, 4.263, 3.81], [14.17, 4.575, 14.169], [0.552, 0.715, 0.374], [2.61, 7.023, 0.972], [7.292, 8.988, 4.851], [13.578, 2.131, 11.486], [1.055, 6.85, 8.05], [1.65, 3.637, 8.986], [11.054, 13.535, 5.793], [12.639, 2.335, 7.744], [11.613, 6.278, 7.037], [10.643, 10.083, 1.57], [8.533, 4.25, 8.802], [12.64, 5.472, 10.834], [8.565, 2.977, 2.248], [9.606, 10.427, 7.233], [4.311, 8.48, 7.169], [3.884, 10.432, 4.148], [8.189, 7.79, 1.789], [2.427, 6.867, 11.52], [0.433, 7.613, 4.586], [9.249, 2.272, 5.822], [6.842, 1.957, 12.075], [8.88, 13.714, 8.854]], "Si": [[0.103, 2.031, 9.298], [10.008, 6.491, 1.412], [12.264, 5.232, 13.117], [7.361, 6.196, 11.895], [12.982, 8.951, 5.32], [12.847, 9.719, 2.191], [12.319, 0.07, 7.565], [7.404, 10.404, 6.609], [5.601, 12.217, 0.211], [13.114, 7.597, 8.143], [1.006, 0.172, 5.374], [4.639, 7.685, 1.798], [9.229, 12.651, 6.896], [4.661, 10.065, 2.037], [5.05, 8.664, 5.016], [5.045, 1.567, 13.491], [11.613, 11.383, 14.201], [9.998, 13.631, 12.63], [9.551, 3.818, 4.173], [1.034, 7.919, 10.072], [2.099, 1.997, 13.524], [9.105, 4.493, 0.596], [7.824, 3.916, 6.615], [6.819, 5.565, 9.7], [6.469, 6.997, 0.468], [11.07, 13.716, 9.493]]}}, "run_times": ["melt and quench on a learned NEP in LAMMPS, and an anneal on PET-MAD-S 1.6, 6 runs (100 atoms): 1,468 to 1,532 s each on 4 vCPUs (AMD EPYC).", "r²SCAN+rVV10 relaxation in VASP, 6 runs (100 atoms): 403 to 1,152 s each on 16 vCPUs (AMD EPYC, Intel Xeon).", "r²SCAN response to a field in VASP, 4 runs (100 atoms): 1,192 to 3,865 s each on 16 vCPUs (AMD EPYC, Intel Xeon).", "r²SCAN+rVV10 force constants in VASP, 4 runs (100 atoms): 339 to 771 s each on 16 vCPUs (AMD EPYC, Intel Xeon).", "r²SCAN+rVV10 elastic constants in VASP, 6 runs (100 atoms): 586 to 2,527 s each on 16 vCPUs (AMD EPYC, Intel Xeon).", "HSE06 levels in VASP, 4 runs (100 atoms): 161 to 243 s each on 16 vCPUs (AMD EPYC).", "r²SCAN optical spectrum in VASP, 4 runs (100 atoms): 735 to 947 s each on 16 vCPUs (AMD EPYC)."]}